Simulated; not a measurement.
{"formula": "Ag3VSe3S", "space_group": "R3m", "property": "piezoelectric response", "method": {"name": "r²SCAN+rVV10, from the Berry phases and stresses of strained cells, the Born charges and the vibrations at Γ, at 0 K, with the response to a field in r²SCAN", "program": "dft", "known_error": "In our tests of r²SCAN on three crystals like wurtzite, d₃₃ was 2 to 20% from the measured one, and a soft crystal's coefficients, or those whose electrons' and atoms' parts largely cancel, can be much further off."}, "notes": ["The coefficients are the independent ones of one domain, in Voigt's notation, with x along a and y in the plane of a and b. e is for a held strain, and d for a free crystal. Both change sign in the inverted crystal.", "The remaining notes are on the crystal's structure and ground state.", "r²SCAN+rVV10 puts Cu's and Ag's filled d levels too high, so such a compound's gap is typically 0.6 to 1.1 eV too narrow, and can close."], "values": {"largest_longitudinal_e_C_per_m2": 0.11, "largest_longitudinal_d_pC_per_N": 11.8, "largest_shear_d_pC_per_N": 20.3, "size_of_hydrostatic_d_pC_per_N": 1.7, "largest_longitudinal_g_mV_m_per_N": 197, "largest_thickness_coupling_k2_percent": 0.7, "largest_shear_thickness_coupling_k2_percent": 3.1, "largest_clamped_film_e31f_C_per_m2": 0.17, "largest_harvesting_figure_GPa": 0.46, "e_C_per_m2": {"e15": 0.05, "e22": 0.08, "e31": 0.07, "e33": -0.1}, "d_pC_per_N": {"d15": 11.2, "d22": 8.4, "d31": 6.2, "d33": -10.7}, "elastic_constants_GPa": {"C11": 33.2, "C12": 16.6, "C13": 22.5, "C33": 35.7, "C44": 12.8, "C14": 5.6}}, "structure": {"cell": {"a": 8.378, "c": 10.852}, "sites": [["Ag", "9b", 0.1674, 0.8326, 0], ["V", "3a", 0, 0, 0.1655], ["Se", "9b", 0.1562, 0.8438, 0.2374], ["S", "3a", 0, 0, 0.9614]], "relaxed_in": "r²SCAN+rVV10", "starting_structure": "a calculated one from the Open Quantum Materials Database"}, "ground_state": {"method": "r²SCAN+rVV10", "program": "dft", "energy_above_hull_meV_per_atom": 92, "magnetic_order": "none"}, "notes_on_the_results": {"notes": ["The longitudinal e is largest in size along (x, y, z) = (0.00, 0.94, 0.34), at +0.11 C/m². Of that, −0.14 comes from the electrons with the atoms held, and +0.25 from the atoms' shifts, to which the vibration at 96 cm⁻¹ (73% Ag and 26% Se, by kinetic energy) gives +0.13.", "A plate's most nearly longitudinal thickness vibration has a coupling k² of up to 0.7%, with the plate's normal along (x, y, z) = (0.00, 0.95, 0.31). Along it, the static permittivity with the cell held is 6.6, and the stiffness against stretching is 30 GPa. A shear thickness vibration's k² is up to 3.1%, with the normal along (x, y, z) = (0.00, 0.60, 0.80). Its motion is along (x, y, z) = (0.00, 0.83, −0.55), with an e of 0.10 C/m² in size and a stiffness at zero field of 4.9 GPa. The static permittivity along that normal is 6.8.", "In a film that its substrate holds in the plane, the transverse coefficient e₃₁,f, which is the charge on its faces for a stretch in the plane, is up to 0.17 C/m² in size, with the film's normal along (x, y, z) = (0.00, −0.39, 0.92). With that normal, e₃₁,f is +0.17 C/m² for a stretch along (x, y, z) = (1.00, 0.00, 0.00), against +0.06 for one across that. Of the +0.17, −0.19 comes from the electrons with the atoms held, and +0.36 from the atoms' shifts. The harvesting figure e₃₁,f²/ε is up to 0.46 GPa, with the normal along (x, y, z) = (0.00, −0.39, 0.92), where the film's relative permittivity is 6.9.", "In size, the largest longitudinal d is 11.8 pC/N, along (x, y, z) = (0.00, 0.94, 0.33). The largest voltage coefficient g of a plate with electrodes on its faces, which is d over the free crystal's permittivity, both along its normal, is 197 mV m/N, along (x, y, z) = (0.00, 0.94, 0.33). The largest shear coefficient of any cut is 20.3 pC/N in size, with the field along a, and the shear in a plane that contains the field. The hydrostatic coefficient, which is the polarisation that an equal pressure on all sides gives, is 1.7 pC/N in size. For a field along the polar axis, in whichever sense gives the larger result, the least of the three principal strain coefficients is −6.2 pC/N."]}, "run_times": {"this_property": ["r²SCAN+rVV10 finite-difference Γ-point phonons with their ground state (8 atoms, 108 k-points): 1.9 min on 16 vCPUs (Intel Xeon).", "r²SCAN DFPT permittivity and Born charges with their ground state (8 atoms, 108 k-points, further k-points of its own for the field's response): 18 s on 16 vCPUs (AMD EPYC).", "r²SCAN+rVV10 single point with Berry-phase polarisation, 5 runs (8 atoms, 6×6×6 k-mesh): 29 to 73 s each on 4 vCPUs (Intel Xeon), summing to 4.3 min.", "Together these used 52 vCPU-minutes."]}}